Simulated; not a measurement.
{"formula": "NiCrN2", "space_group": "I-42d", "property": "Bader charges", "method": {"name": "r²SCAN, with Bader's analysis of the density", "program": "our DFT code", "known_error": "In our tests on over 100 crystals, our DFT code's and VASP's mean charges of an element differed by 0.01 e in the median, and by about 0.3 e at most, in perchlorates, where our DFT code's match a calculation with all the electrons."}, "notes": ["A Bader charge is not an oxidation state: in a salt it's usually smaller, and in an alloy it also counts how the atoms share the space.", "Our own script averages the atoms' charges, and gives any maximum of the density on a bond between two like atoms of a non-metal or metalloid to those atoms.", "Electrons between the atoms, as in an electride, count as an atom's unless the density has a maximum there.", "The remaining notes are on the crystal's structure and ground state.", "r²SCAN can give a metal moments that are too large, or that the real one lacks, and can choose the wrong order."], "values": {"mean_charges_e": {"Ni": 0.94, "Cr": 1.66, "N": -1.3}, "mean_basin_volumes_Å3": {"Ni": 10.1, "Cr": 8.2, "N": 11.4}}, "structure": {"cell": {"a": 4.354, "c": 8.671}, "sites": [["Ni", "4a", 0, 0, 0], ["Cr", "4b", 0, 0, 0.5], ["N", "8d", 0.2715, 0.25, 0.125]], "relaxed_in": "r²SCAN", "starting_structure": "a calculated one from the Alexandria database"}, "ground_state": {"method": "r²SCAN", "program": "our DFT code", "energy_above_hull_meV_per_atom": 106, "magnetic_order": "ferrimagnetic"}, "run_times": {"this_property": ["Our DFT code, r²SCAN single point with Bader charges (8 atoms, 1,024 k-points, spin-polarised): 1.7 min on 4 vCPUs (Intel Xeon)."]}}